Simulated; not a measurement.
{"formula": "BiNbO4", "space_group": "P-1", "property": "point defect", "of": {"defect": "Bi vacancy", "site": ["Bi", "2i", 0.2169, 0.1667, 0.1264]}, "method": {"name": "r²SCAN supercell at one k-point, searched from several starting structures in PBEsol, corrected for its size, and set against HSE06's band edges", "program": "VASP 6.6.1, with our DFT code for the band edges and the permittivity, and pydefect 0.10.1 for the correction", "known_error": "This sort of defect wasn't checked systematically, but donors' levels deeper than 0.1 eV were 0.4 eV from measured ones on average, and anion vacancies' 0.6 eV; formation energies were 0.5 eV off for Schottky and Frenkel pairs, nearly all in halides, and a like calculation of neutral oxygen vacancies was 0.8 eV off."}, "notes": ["At a charge of −1 or above, the vacancy's holes can bond the anions around it in many ways. So further starting structures brought those anions together, or moved one towards the empty site. The most promising new structures, if any, were also relaxed in r²SCAN, and count where it finds them clearly lower. A still lower one isn't ruled out.", "The remaining notes are on the crystal's structure and ground state.", "A real form can lie above another if it is made at high pressure or temperature. DFT can also misrank two forms, as r²SCAN puts rutile above anatase, and hcp Co above bcc.", "With spin–orbit coupling a gap in r²SCAN is usually too narrow, so it needn't be nearer the real one than the gap without."], "caution": "Some of these results are doubtful; see the notes after them.", "values": {"host_band_gap_eV": 3.84, "stable_charges": [2, 1, -3], "further_charges_may_be_stable": true, "transition_levels": [{"charges": "+2/+1", "above_valence_band_eV": 0.3, "below_conduction_band_eV": 3.54}, {"charges": "+1/-3", "above_valence_band_eV": 1.03, "below_conduction_band_eV": 2.81}], "formation_energy_with_fermi_level_at_valence_band_top_eV": {"+3": 2.98, "+2": 2.58, "+1": 2.88, "0": 4.54, "-3": 7.01}, "formation_energy_with_fermi_level_in_mid_gap_eV": 1.25, "growth_for_these_energies": {"favours_the_defect": "most", "chemical_potentials_from_elements_at_0_K_eV": {"Bi": -2.02}, "in_equilibrium_with": ["O₂ gas at 1000 K and 1 bar", "solid Nb₂O₅ from the Materials Project"]}, "opposite_growth": {"chemical_potentials_from_elements_at_0_K_eV": {"Bi": 0.0}, "in_equilibrium_with": ["elemental Bi"], "adds_to_formation_energy_eV": 2.02}, "unpaired_electrons": {"+2": 1, "+1": 2, "-3": 0}}, "structure": {"cell": {"a": 5.543, "b": 7.651, "c": 7.973, "alpha": 77.79, "beta": 89.74, "gamma": 92.86}, "sites": [["Bi", "2i", 0.2169, 0.1667, 0.1264], ["Bi", "2i", 0.2651, 0.1219, 0.6282], ["Nb", "2i", 0.255, 0.6747, 0.1779], ["Nb", "2i", 0.2768, 0.6554, 0.6783], ["O", "2i", 0.0386, 0.8442, 0.6472], ["O", "2i", 0.0626, 0.4534, 0.7177], ["O", "2i", 0.0586, 0.894, 0.1765], ["O", "2i", 0.2011, 0.6704, 0.9515], ["O", "2i", 0.3434, 0.6808, 0.4472], ["O", "2i", 0.4209, 0.448, 0.2286], ["O", "2i", 0.4599, 0.1701, 0.8612], ["O", "2i", 0.4943, 0.104, 0.3219]], "relaxed_in": "r²SCAN", "starting_structure": "a measured one from the Crystallography Open Database"}, "ground_state": {"method": "r²SCAN", "program": "our DFT code", "energy_above_hull_meV_per_atom": 8, "magnetic_order": "none"}, "notes_on_the_results": {"notes": ["Charges from +3 to −3 were calculated, in a supercell of 72 atoms whose images lie 9.7 Å apart. There, at one mean-value k-point, away from Γ, VASP relaxed 48 defect structures with PBEsol, and then, with r²SCAN, the best at each charge that the defect held. A relaxation stops, often at its first step in the second functional, once it is predicted to gain under 4 meV more in the first or 8 meV in the second, and that gain is counted. One that runs out of steps may have up to 50 meV left. The size correction (after Kumagai and Oba) uses a static permittivity of 23 to 68 by axis. Of two sites it is on the one that is lowest at a charge of −3, by 0.09 eV in PBEsol. Its other charges were started only there, and on another site its levels may differ.", "Aligned by the mean electrostatic potential, HSE06's valence-band top lies 0.48 eV below r²SCAN's, and its conduction-band bottom 0.33 eV above r²SCAN's, whose gap is 3.03 eV with the supercell's settings. These values leave out spin–orbit coupling, which narrows the ground state's gap by 0.11 eV. Unless it is said below, a deep level stays put while those edges move, so its depth changes by that edge's shift.", "The level (+1/−3) is where those two charges cross, but the charge −1 may be stable between them, since a further hole may well be held like the one before it, but this method can't show by how much. The charge of +1 may not be stable at all, since the state at a charge of −1 may lie lower.", "At a charge of −3, its 4 nearest O (at first 2.18 to 2.50 Å away) move about 0.15 Å outwards. At a charge of +1, with two unpaired electrons and 94% of the atoms' spin on two O, one O atom nearby moves 2.1 Å, into the empty site, and then has 1 O at 1.23 Å. At a charge of +2, with one unpaired electron and 90% of the atoms' spin on three O, one O atom nearby moves 2.1 Å, into the empty site, and then has 2 O at 1.35 to 1.38 Å.", "At a charge of +3 it or the atoms near it can rearrange, but the best such structure that was found misses being stable by 0.40 eV where it comes nearest: one O atom nearby moves 2.5 Å, into the empty site, and then has 2 O at 1.33 to 1.48 Å, while one other O atom moves 1.6 Å towards the site, and 4 atoms have between them formed 3 O–O bonds of 1.33 to 1.57 Å.", "At a charge of +2 the defect can capture an electron from the conduction-band bottom, which frees 3.54 eV. Its luminescence isn't settled, since with the atoms held the charge of +1 didn't stay on the defect, so these numbers are only for information. The atoms then move, by 6.7 amu^½ Å in mass-weighted distance, and give 3.15 eV to phonons, so the emission peaks at 0.40 eV. Of that relaxation, 0.15 eV is the correction for the cell's size, mostly for the ions' polarisation beyond it. The motion and its forces are only those within the cell. By the forces that set off that motion, the phonons' mean energy is 14 meV, and so the Huang–Rhys factor is 225. That makes the band 0.49 eV wide at half its height in the cold, and 0.96 eV at 300 K. The two states' parabolas cross 0.01 eV up, which is the classical barrier to capture without light. Any error in HSE06's gap passes into these energies.", "These further numbers aren't settled. By r²SCAN's own states, at +3, +2, +1, 0, −1 and −3, without the trapped one, (+1/−3) lies 1.03 eV above the valence-band top.", "With the Fermi level at the valence-band top, the formation energy is 6.51 eV at a charge of −2. By these runs that charge is never stable.", "O₂ is taken as no richer than at 1000 K and 1 bar, and all else is at 0 K. With the Fermi level less than 1.51 eV below the conduction-band bottom its energy is below zero, so it would form until it had pushed the Fermi level back.", "The level (+2/+1) lies inside r²SCAN's own valence band, and would leave the gap if it moved with that edge to HSE06's. By this method, the last hole at a charge of +2 is bound hardly more deeply, if at all, than one that traps itself in the perfect crystal, which gains perhaps 0.29 eV with its self-interaction avoided. So it may belong or pass to the host, and that charge may not be stable. Each charge's spin was chosen at a k-point that splits degenerate levels, and in PBEsol unless another came close there, so a higher one may be the true one. Only the nearest neighbours are listed, so longer bonds may be left out. In such a compound of Bi and Nb, HSE06's gap may be too wide as well as too narrow, and the levels' depths err with it. The edges' error also passes into the formation energies of charged states, and of those with a shallow or localised carrier.", "The remaining notes are on the crystal's structure and ground state.", "The crystal lies 8 meV per atom above another structure of this formula, a measured one (COD 1532718) in space group Pnna.", "Without spin–orbit coupling, a wide gap in r²SCAN of an oxide of Bi is typically within about 10% of the measured edge of absorption."]}, "run_times": {"this_property": ["Our DFT code, r²SCAN single point (24 atoms, 30 k-points): 16 s on 4 vCPUs (AMD EPYC).", "Our DFT code, HSE06 single point with band energies (24 atoms, 18 k-points, bands at 1 k-point): 85 s on 16 vCPUs (AMD EPYC).", "Our DFT code, r²SCAN single point with band energies (24 atoms, 64 k-points, bands at 4 k-points): 11 s on 16 vCPUs (AMD EPYC).", "Our DFT code, r²SCAN DFPT Γ-point phonons, permittivity and Born charges with their ground state (24 atoms, 30 k-points, further k-points of its own for the field's response): 92 s on 16 vCPUs (AMD EPYC).", "pydefect, finite-size charge corrections, 65 runs: 2 to 4 s each on 4 vCPUs, summing to 2.5 min.", "Its runs, timed or not, include those on the perfect crystal, and any on an element, but not those behind its hull of competing phases."]}}